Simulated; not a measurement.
{"formula": "LiYCu2P2", "space_group": "P-3m1", "property": "Seebeck coefficient against doping and temperature", "of": {"carriers": "holes"}, "method": {"name": "Boltzmann equation at a constant relaxation time, on r²SCAN's bands with spin–orbit coupling", "program": "The DFT code and BoltzTraP2 26.3.1", "known_error": "In our tests on six undoped semimetals at 300 K, it had the wrong sign in four, and missed the measured coefficients by 9 to 177 μV/K. In later tests with the DFT code on ScAs and WSi₂, whose bands overlap by over 1 eV, it had the right signs, and missed their small coefficients by up to 7 μV/K. Our only test on a doped crystal whose bands overlap by over 0.1 eV in r²SCAN was Cu₃SbSe₄, which is really a semiconductor, and there it missed measured coefficients by up to 340 μV/K."}, "notes": ["BoltzTraP2 interpolated the bands from 765 k-points that symmetry leaves distinct, and misses further points near the edges by about 4 meV.", "Each mass is that of one parabolic band with as many holes and the same conductivity or Seebeck coefficient. Those are of the holes alone, and count the undoped crystal's own among them.", "The values without an axis are for grains of all orientations side by side.", "While one sign of carrier conducts, the coefficient depends on how the relaxation time changes with energy, and not on its length. The second set of values has scattering in proportion to the density of states, which in doped crystals missed measurements by more, nearly always falling short, and sometimes had the wrong sign. Among undoped semimetals it had the measured sign in CoSi, NbP, NbAs, TaAs and ScAs, but on r²SCAN's bands not in Fe₂VAl.", "Doping only moves the Fermi level in the static crystal's bands, which is crude at 10²¹ per cm³. Phonon drag and polarons are left out, and whether the crystal can be so doped or so heated isn't calculated."], "caution": "Some of these results are doubtful; see the notes after them.", "values": {"net_doping_per_cm3": [1e+18, 1e+19, 1e+20, 1e+21], "seebeck_coefficient_microvolt_per_K": {"300 K": [-8, -8, -7, 22], "600 K": [-13, -13, -10, 37], "900 K": [-13, -12, -8, 47]}, "seebeck_coefficient_with_scattering_by_density_of_states_microvolt_per_K": {"300 K": [-7, -7, -8, 9], "600 K": [-12, -12, -13, 7], "900 K": [-13, -13, -13, 4]}, "seebeck_coefficient_by_axis_microvolt_per_K": {"a": {"300 K": [0, 0, 1, 22], "600 K": [2, 2, 6, 40], "900 K": [7, 7, 12, 53]}, "c": {"300 K": [-21, -21, -22, 20], "600 K": [-38, -38, -38, 25], "900 K": [-46, -46, -44, 27]}}, "conductivity_over_relaxation_time_1e18_per_ohm_m_s": {"300 K": [68, 67, 65, 77], "600 K": [69, 69, 67, 81], "900 K": [72, 72, 71, 85]}, "conductivity_over_relaxation_time_by_axis_1e18_per_ohm_m_s": {"a": {"300 K": [63, 63, 63, 90], "600 K": [65, 65, 65, 93], "900 K": [68, 68, 69, 96]}, "c": {"300 K": [76, 76, 70, 51], "600 K": [78, 77, 72, 56], "900 K": [81, 80, 76, 63]}}, "undoped_seebeck_coefficient_microvolt_per_K": {"300 K": -8, "600 K": -13, "900 K": -13}, "undoped_seebeck_coefficient_with_scattering_by_density_of_states_microvolt_per_K": {"300 K": -7, "600 K": -12, "900 K": -13}, "undoped_seebeck_coefficient_by_axis_microvolt_per_K": {"a": {"300 K": 0, "600 K": 2, "900 K": 7}, "c": {"300 K": -21, "600 K": -38, "900 K": -46}}, "undoped_conductivity_over_relaxation_time_1e18_per_ohm_m_s": {"300 K": 68, "600 K": 69, "900 K": 72}, "undoped_conductivity_over_relaxation_time_by_axis_1e18_per_ohm_m_s": {"a": {"300 K": 63, "600 K": 65, "900 K": 68}, "c": {"300 K": 76, "600 K": 78, "900 K": 81}}, "undoped_carriers_of_each_sign_per_cm3": {"300 K": 2.8e+20, "600 K": 3e+20, "900 K": 3.4e+20}, "fermi_level_below_the_valence_band_top_eV": {"300 K": [0.36, 0.36, 0.39, 0.62], "600 K": [0.36, 0.36, 0.39, 0.61], "900 K": [0.36, 0.36, 0.39, 0.6]}, "conductivity_mass_in_electron_masses": {"300 K": [0.28, 0.28, 0.29, 0.38], "600 K": [0.29, 0.29, 0.3, 0.38], "900 K": [0.31, 0.31, 0.32, 0.39]}, "seebeck_mass_in_electron_masses": {"300 K": [0.41, 0.41, 0.44, 0.94], "600 K": [0.46, 0.47, 0.49, 0.9], "900 K": [0.54, 0.54, 0.57, 0.89]}, "highest_power_factor_over_relaxation_time_1e10_W_per_m_K2_s": {"300 K": 3.7, "600 K": 11, "900 K": 18}, "doping_at_that_power_factor_per_cm3": {"300 K": 1e+21, "600 K": 1e+21, "900 K": 1e+21}, "seebeck_coefficient_at_that_power_factor_microvolt_per_K": {"300 K": 22, "600 K": 37, "900 K": 47}, "overlap_of_these_bands_eV": 0.63}, "structure": {"cell": {"a": 3.964, "c": 6.599}, "sites": [["Li", "1a", 0, 0, 0], ["Y", "1b", 0, 0, 0.5], ["Cu", "2d", "1/3", "2/3", 0.1689], ["P", "2d", "1/3", "2/3", 0.7634]], "relaxed_in": "r²SCAN", "starting_structure": "a calculated one from the Materials Project"}, "ground_state": {"method": "r²SCAN", "program": "dft", "energy_above_hull_meV_per_atom": 0, "magnetic_order": "none"}, "notes_on_the_results": {"notes": ["The undoped crystal's own electrons and holes change the coefficient by 10 μV/K or more up to 10²⁰ per cm³ at 300 K, up to 10²¹ at 600 K and up to 10²¹ at 900 K, and the second set's often at heavier doping and lower temperature too. Those values, of which some even have their sign reversed, hang on the overlap, and on giving electrons and holes the same relaxation time. r²SCAN can close a real gap. HSE06 gives these bands no gap.", "The bands have an overlap of 0.63 eV, against an overlap of 0.63 eV without spin–orbit coupling. A narrow gap or an overlap can change much with the method, and these results with it.", "Within 0.3 eV of their top, the valence bands have maxima at Γ (one valley, shared by 2 bands).", "If the real crystal has a gap, even HSE06 may leave it too narrow or closed, since the structure was relaxed without one, which can move the bonds that set it.", "The undoped values hang on the overlap, and the coefficient above all on the assumption that electrons and holes have the same relaxation time.", "The highest power factor is sought among the dopings of 10¹⁷ to 10²¹ per cm³ that give the coefficient the carriers' own sign, and leave the Fermi level within 0.5 eV of the overlap. At 300, 600 and 900 K it is still rising at one of those limits. At 300, 600 and 900 K its coefficient is under 100 μV/K in size, so the carriers' own conduction of heat would leave a poor thermoelectric."]}, "run_times": {"this_property": ["r²SCAN+SOC single point with band energies, 4 runs (6 atoms, 756 k-points): from 9 s (bands at 54 k-points) to 16 s (bands at 231 k-points) on 16 vCPUs (AMD EPYC), summing to 55 s.", "BoltzTraP2, band interpolation and Boltzmann transport (6 atoms, 9 bands, 765 irreducible k-points): 37 s on 4 vCPUs (AMD EPYC).", "BoltzTraP2, band interpolation and search for valleys (6 atoms, 9 bands, 765 irreducible k-points): 37 s on 4 vCPUs (AMD EPYC).", "Together these used 20 vCPU-minutes."]}}